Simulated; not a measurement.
{"molecule": "Ta(O)Me", "what": "The cross section and rate for the ionisation of methyloxotantalum by electrons, with its polarisability, in the gas", "formula": "CH3OTa", "ligands": {"Me": "methyl"}, "about": "Each species is calculated as one molecule in vacuum, in its lowest form found. Molecules are chosen to fill series, and some have never been made.", "series": ["The ions of M(O)Me, in the gas", "The ions of Ta(O)X, in the gas", "The ions of Ta(O)Meₙ, in the gas"], "method": {"structure": "The lowest form found of the neutral, a singlet, from starts that the learned potential OrbMol-v2 proposed. It was relaxed in ωB97X-D3(BJ), in PySCF.", "cross_section": "The binary-encounter-Bethe (BEB) model of Kim and Rudd (Phys. Rev. A 50, 3954), a formula with no fitted constant, on the binding and kinetic energies of Hartree–Fock orbitals from PySCF 2.15.1. Those are in def2-TZVP. The level with the largest share (95%) of the orbital that ωB97X-D3(BJ)'s ion lacks is moved to ωB97M-V's vertical ionisation energy, as is any that lies above that, and the others keep Hartree–Fock's energies, which are often too deep. The rates depend strongly on those levels, so they're rougher than the peak. It's the total over all the ions that a collision gives, but leaves out excitation followed by autoionisation. Orbitals of like energies are listed together. Atoms beyond Ne have that basis uncontracted, and SBKJC core potentials, after Huo and Kim (Chem. Phys. Lett. 319, 576). Ionisation from those cores is left out.", "on_G₀W₀'s_levels": "The same sum, on ωB97X-D3(BJ)'s orbitals in that basis, with their binding energies from PySCF's G₀W₀ (density-fitted, by analytic continuation), and with no level moved. Each estimates a band of the photoelectron spectrum, without spin–orbit coupling, though beyond about 20 eV a real band often breaks up into satellites. Levels that DFT puts deeper than 40 eV only keep DFT's energies, and are marked so. A level's make-up is Löwdin's, in the free atoms' orbitals. Each spin has levels of its own, which only roughly stand for the ion's multiplets.", "dipole_and_polarisability": "ωB97M-V without its VV10 term, in PySCF, with all electrons in x2c-TZVPPall and diffuse functions. The polarisability is the electronic part alone, from the dipole in small static fields."}, "checks_against_measurements": ["On 1 measured peak cross section of a transition metal's compound, BEB on Hartree–Fock's levels is off by 0.30 Å² (2.0%), but that is too few to judge. BEB on G₀W₀'s levels is off by 9.7%.", "The rates, and the cross sections away from the peak, aren't checked.", "On 23 measured first photoelectron bands of transition metals' compounds (mostly closed shells), G₀W₀ is off by a mean of 0.25 eV (2.6%) and at most 0.7 eV, which passes the limit of 5% that was set beforehand. Their deeper levels aren't checked.", "On 16 measured polarisabilities (of hydrides, halides, three metallocenes and OsO4), ωB97M-V is off by a mean of 0.31 Å³ (3.6%), which passes the limit of 6% that was set beforehand, as do its trends. It had no case like this one, so this counts as unchecked."], "doubts": ["Some of these results are doubtful; see the notes after them."], "vertical_ionisation_energy_eV": {"ωB97M-V": 7.47, "PBE0-D3(BJ)": 7.39, "r²SCAN-D4": 7.4, "B2GP-PLYP-D3(BJ)": 7.26, "CCSD(T)": 7.38}, "Hartree–Fock_orbitals_[binding_eV,kinetic_eV,electrons]": [[8.5, 24.8, 2, "moved to the ionisation energy"], [11.9, 32.6, 2], [13.2, 51.5, 4], [13.9, 63.4, 2], [15.5, 25.8, 4], [25.4, 33.5, 2], [32.3, 81.7, 2], [50.0, 46.8, 4], [51.2, 45.8, 2], [89.1, 35.9, 2], [305.1, 435.9, 2], [558.8, 794.6, 2]], "BEB_cross_section_Å²": {"8 eV": 0.162, "10 eV": 0.794, "12 eV": 1.35, "15 eV": 2.46, "20 eV": 4.63, "30 eV": 7.32, "50 eV": 9.27, "70 eV": 9.63, "100 eV": 9.3, "200 eV": 7.37, "500 eV": 4.35, "1000 eV": 2.65}, "its_peak": {"eV": 70, "Å²": 9.63}, "BEB_rate_coefficient_for_Maxwellian_electrons_m³_per_s": {"kT = 2 eV": {"value": 8.2e-16, "with_the_methods'_highest_and_lowest_ionisation_energies": [8.2e-16, 9.4e-16]}, "kT = 3 eV": {"value": 4.2e-15, "with_the_methods'_highest_and_lowest_ionisation_energies": [4.2e-15, 4.7e-15]}, "kT = 5 eV": {"value": 2e-14, "with_the_methods'_highest_and_lowest_ionisation_energies": [2e-14, 2.1e-14]}, "kT = 10 eV": {"value": 8e-14, "with_the_methods'_highest_and_lowest_ionisation_energies": [8e-14, 8.3e-14]}}, "on_G₀W₀'s_levels": {"G₀W₀_levels_[binding_eV,kinetic_eV,electrons,make-up]": [[7.5, 24.7, 2, "46% Ta 6s, 44% Ta 5d"], [11.0, 33.2, 2, "63% C 2p"], [12.1, 54.1, 4, "72% O 2p"], [12.4, 62.2, 2, "72% O 2p"], [14.6, 26.4, 4, "55% C 2p, 34% H 1s"], [22.3, 34.3, 2, "51% C 2s, 40% H 1s"], [27.2, 83.5, 2, "80% O 2s"], [45.4, 46.7, 4, "98% Ta 5p", "DFT's"], [46.2, 45.9, 2, "93% Ta 5p", "DFT's"], [79.9, 36.4, 2, "97% Ta 5s", "DFT's"], [279.2, 435.5, 2, "99% C 1s", "DFT's"], [522.7, 793.9, 2, "100% O 1s", "DFT's"]], "BEB_cross_section_Å²": {"8 eV": 0.153, "10 eV": 0.783, "12 eV": 1.43, "15 eV": 2.89, "20 eV": 5.32, "30 eV": 8.24, "50 eV": 10.3, "70 eV": 10.7, "100 eV": 10.2, "200 eV": 8.08, "500 eV": 4.75, "1000 eV": 2.88}, "its_peak": {"eV": 68, "Å²": 10.7}, "BEB_rate_coefficient_for_Maxwellian_electrons_m³_per_s": {"kT = 2 eV": 8.7e-16, "kT = 3 eV": 4.6e-15, "kT = 5 eV": 2.2e-14, "kT = 10 eV": 9e-14}, "agreement": "Its first level, at 7.49 eV, is 1% above ωB97M-V's vertical ionisation energy without its spin–orbit shift. Its peak is 11% above that on Hartree–Fock's levels, and its rate at kT = 3 eV is 10% above theirs."}, "in_ωB97M-V": {"dipole_moment_D": 3.28, "mean_polarisability_Å³": 11.8}, "atoms_in_ωB97X-D3(BJ)_Å": "Ta 0.000 0.000 0.000; O -0.836 1.205 0.852; C 1.909 0.782 -0.495; H 1.982 0.776 -1.594; H 2.661 0.078 -0.106; H 2.135 1.783 -0.130", "notes_on_the_results": {"doubts": ["In ωB97M-V, Ta(O)Me is a mixture of spins (⟨S²⟩ is 0.50, against 0.00 for a pure singlet), and no energy is corrected for that."]}, "run_times": ["ωB97X-D3(BJ) relaxations of a neutral species, with its vibrations, and its single points in four functionals and with spin–orbit coupling, and its ions at that structure, its Hartree–Fock orbitals and its dipole in small fields, in PySCF (6 atoms): 780 s on 4 vCPUs (Intel Xeon).", "ωB97X-D3(BJ) single points of a neutral and its cation, with the neutral's Hartree–Fock orbitals and G0W0 levels, in PySCF (6 atoms): 86 s on 4 vCPUs (Intel Xeon)."]}